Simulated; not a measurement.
{"material": "Hf₅Ga₃ on Si(111)", "family": "metallic compounds on silicon and germanium", "design": {"semiconductor": "Si", "face": "(111)", "contact": "Hf5Ga3"}, "name": "Hf₅Ga₃ on Si(111)", "semiconductor": "Si", "semiconductor_face": "(111)", "contact": "Hf5Ga3", "contact_structure": "relaxed from COD 1523286", "contact_space_group": "P6_3/mcm", "spin": "none, so any magnetic order is left out", "terminating_element": null, "segregated_element": null, "method": "Periodic cells of alternating semiconductor and contact, each with two interfaces and its own orientation of the contact, which takes the strain. The learned potential PET-MAD chose each cell's endings and arrangement. Our DFT code then relaxed all but the semiconductor's middle in r²SCAN (PAW, 480 eV). A barrier joins r²SCAN's Fermi level to the bulk's HSE06 band edges through the electrostatic potential in that middle, with spin–orbit coupling in the valence edge. It and the interface energy are means of the cell's two interfaces. The interface energy is against the bulk semiconductor and the strained contact, whose strain energy is the learned potential's, at the chemical potentials given, which are in the middle of any range that is left free, and against the pure element for any added atoms. That with no reservoir has each cell at the potentials that favour it least, of those that the two crystals allow. A relaxation has settled once its forces are under 0.12 eV/Å and the next step promises under 0.03 eV, or once they are under 0.35 eV/Å and two steps have gained under 0.03 eV.", "check_against_measurements": {"summary": "This method failed its comparison with measurements on such contacts. Against published barriers of 12 compound contacts on Si and Ge, half of them sputtered nitrides and most with one reading, it was 0.30 eV off (root mean square). The difference between two contacts was 0.36 eV off, which is worse than the 0.26 eV of predicting none, and had the right sign in only 7 of 18 pairs that differ by 0.2 eV or more. Three of the nitrides, including the worst miss, had an amorphous layer at the interface, which the calculation lacks, but it fails without them too. SiGe and interface energies are unchecked. So these values are this method's, and aren't known to be a real contact's.", "properties": {}}, "notes": ["every interface is clean and at 0 K; the search lets the outer 3 to 4 Å of each crystal mix, which for a reactive metal can take up most or all of the contact, as that may be only 11 Å thick", "the search is short and can miss the lowest arrangement, and the barriers have no image lowering or band bending", "the k-mesh is shifted to leave out the zone's centre, so states at a band's very edge aren't sampled; a negative barrier means that the Fermi level lies in the band, and its size is rough", "VASP supplied the band edges' small steps from the k-mesh to the true extrema, and the spin–orbit shift"], "caution": "Some of these results are doubtful; see the notes after them.", "electron_barrier_eV": 0.44, "hole_barrier_eV": 0.68, "hse06_band_gap_eV": 1.12, "interface_energy_J_per_m2": -0.15, "interface_energy_with_no_reservoir_J_per_m2": 0.32, "values_are": "means over the cells", "cells_without_a_result": 0, "barrier_standard_error_eV": 0.14, "barrier_standard_error_is": "from the 0.14 eV by which such a contact's cells usually scatter", "chemical_potentials_against_the_elements_eV": {"Si": 0.0, "Hf": -0.41, "Ga": -0.68}, "cells": [{"contact_face": "(0001)", "contact_strains_percent": [-3.4, -3.4], "area_angstrom2": 51.3, "formula": "Ga10Hf24Si55", "electron_barrier_eV": 0.44, "hole_barrier_eV": 0.68, "interface_energy_J_per_m2": -0.15, "depth_of_the_deepest_atom_whose_bonding_differs_from_the_bulks_angstrom": 4.0, "k_mesh": [4, 4, 1], "largest_force_eV_per_angstrom": 0.119, "relaxation_settled": true, "thickest_mixed_layer_angstrom": 2.1, "contact_atoms": 34, "contact_atoms_over_3.6_angstrom_from_the_semiconductors": 13, "structure_from_the_learned_potential": {"lattice_angstrom": [[7.693, 0.0, 0.0], [-3.846, 6.662, 0.0], [3.215, 0.437, 33.855]], "species": ["Hf", "Hf", "Ga", "Hf", "Ga", "Hf", "Hf", "Si", "Hf", "Si", "Si", "Si", "Hf", "Hf", "Si", "Si", "Si", "Si", "Si", "Si", "Si", "Si", "Si", "Si", "Si", "Si", "Si", "Si", "Si", "Si", "Si", "Si", "Si", "Si", "Si", "Si", "Si", "Si", "Si", "Si", "Si", "Si", "Si", "Si", "Si", "Si", "Si", "Si", "Si", "Si", "Si", "Si", "Si", "Si", "Si", "Si", "Si", "Si", "Si", "Si", "Si", "Si", "Hf", "Si", "Si", "Hf", "Hf", "Si", "Hf", "Ga", "Ga", "Hf", "Hf", "Hf", "Hf", "Ga", "Ga", "Ga", "Hf", "Hf", "Hf", "Hf", "Hf", "Ga", "Ga", "Ga", "Hf", "Hf", "Hf"], "cartesian_positions_angstrom": [[1.51, 4.09, -14.022], [6.036, 2.355, -13.838], [4.09, 4.228, -13.112], [0.445, 0.228, -13.072], [1.419, 6.568, -12.826], [3.155, 1.719, -12.558], [-1.009, 5.03, -12.262], [0.47, 2.639, -12.004], [2.046, 4.433, -10.939], [4.672, 3.295, -10.788], [4.401, 5.657, -10.681], [0.264, 6.504, -10.525], [6.393, 1.233, -10.488], [1.824, 1.209, -10.057], [5.715, 3.241, -8.4], [1.882, 3.438, -8.335], [-3.812, 6.623, -8.324], [3.799, -0.002, -8.185], [-0.09, 4.405, -7.489], [3.849, 4.395, -7.475], [5.761, 1.084, -7.469], [1.887, 1.213, -7.406], [1.923, 1.11, -5.104], [0.0, 4.442, -5.104], [5.77, 1.11, -5.104], [3.846, 4.442, -5.104], [3.846, 2.221, -4.318], [1.923, 5.552, -4.318], [0.0, 2.221, -4.318], [-1.923, 5.552, -4.318], [3.846, 2.221, -1.963], [1.923, 5.552, -1.963], [0.0, 2.221, -1.963], [-1.923, 5.552, -1.963], [-1.923, 3.331, -1.178], [-3.846, 6.662, -1.178], [1.923, 3.331, -1.178], [0.0, 6.662, -1.178], [-1.923, 3.331, 1.178], [-3.846, 6.662, 1.178], [1.923, 3.331, 1.178], [0.0, 6.662, 1.178], [0.0, 4.442, 1.963], [1.923, 1.11, 1.963], [3.846, 4.442, 1.963], [5.77, 1.11, 1.963], [0.0, 4.442, 4.318], [1.923, 1.11, 4.318], [3.846, 4.442, 4.318], [5.77, 1.11, 4.318], [1.923, 5.552, 5.104], [3.846, 2.221, 5.104], [-1.923, 5.552, 5.104], [0.0, 2.221, 5.104], [1.92, 5.641, 7.415], [3.804, 2.329, 7.438], [-1.926, 5.477, 7.492], [0.083, 2.198, 7.508], [3.765, 0.108, 8.163], [-1.89, 3.224, 8.302], [1.928, 3.457, 8.343], [0.072, -0.04, 8.428], [1.849, 5.938, 10.09], [6.026, 2.053, 10.427], [3.078, 0.26, 10.448], [1.179, 2.514, 10.81], [5.027, 4.85, 10.736], [2.704, 4.401, 12.187], [4.041, 2.024, 12.318], [-1.1, 3.126, 12.546], [1.826, 0.354, 12.632], [0.239, 5.469, 12.615], [6.781, 0.401, 12.709], [1.302, 2.714, 13.848], [4.861, 4.742, 13.855], [3.466, 3.085, 15.544], [-0.351, 4.4, 15.317], [0.438, 0.397, 15.249], [5.945, 2.009, 15.312], [2.11, 5.486, 15.419], [3.203, 0.416, 15.247], [5.153, 4.924, 16.876], [1.063, 2.488, 16.87], [1.941, 0.39, 18.52], [2.727, 4.326, 17.998], [-1.028, 3.059, 18.508], [6.863, 0.333, 18.64], [4.192, 1.91, 18.016], [0.305, 5.488, 18.128]]}, "structure_relaxed_in_r2scan": {"lattice_angstrom": [[7.693, 0.0, 0.0], [-3.846, 6.662, 0.0], [3.209, 0.478, 33.92]], "species": ["Hf", "Hf", "Ga", "Hf", "Ga", "Hf", "Hf", "Si", "Hf", "Si", "Si", "Si", "Hf", "Hf", "Si", "Si", "Si", "Si", "Si", "Si", "Si", "Si", "Si", "Si", "Si", "Si", "Si", "Si", "Si", "Si", "Si", "Si", "Si", "Si", "Si", "Si", "Si", "Si", "Si", "Si", "Si", "Si", "Si", "Si", "Si", "Si", "Si", "Si", "Si", "Si", "Si", "Si", "Si", "Si", "Si", "Si", "Si", "Si", "Si", "Si", "Si", "Si", "Hf", "Si", "Si", "Hf", "Hf", "Si", "Hf", "Ga", "Ga", "Hf", "Hf", "Hf", "Hf", "Ga", "Ga", "Ga", "Hf", "Hf", "Hf", "Hf", "Hf", "Ga", "Ga", "Ga", "Hf", "Hf", "Hf"], "cartesian_positions_angstrom": [[1.5, 4.109, -14.053], [6.036, 2.34, -13.901], [4.09, 4.186, -13.158], [0.374, 0.169, -13.094], [1.389, 6.564, -12.852], [3.147, 1.687, -12.607], [-1.022, 5.012, -12.275], [0.466, 2.617, -12.055], [2.065, 4.417, -10.971], [4.675, 3.274, -10.868], [4.406, 5.659, -10.697], [0.278, 6.435, -10.53], [6.38, 1.23, -10.515], [1.855, 1.227, -10.076], [5.742, 3.26, -8.406], [1.879, 3.456, -8.342], [-3.808, 6.645, -8.342], [3.806, 0.029, -8.196], [-0.081, 4.432, -7.477], [3.855, 4.409, -7.486], [5.77, 1.106, -7.451], [1.855, 1.237, -7.405], [1.923, 1.11, -5.104], [0.0, 4.442, -5.104], [5.77, 1.11, -5.104], [3.846, 4.442, -5.104], [3.846, 2.221, -4.318], [1.923, 5.552, -4.318], [0.0, 2.221, -4.318], [-1.923, 5.552, -4.318], [3.846, 2.221, -1.963], [1.923, 5.552, -1.963], [0.0, 2.221, -1.963], [-1.923, 5.552, -1.963], [-1.923, 3.331, -1.178], [-3.846, 6.662, -1.178], [1.923, 3.331, -1.178], [0.0, 6.662, -1.178], [-1.923, 3.331, 1.178], [-3.846, 6.662, 1.178], [1.923, 3.331, 1.178], [0.0, 6.662, 1.178], [0.0, 4.442, 1.963], [1.923, 1.11, 1.963], [3.846, 4.442, 1.963], [5.77, 1.11, 1.963], [0.0, 4.442, 4.318], [1.923, 1.11, 4.318], [3.846, 4.442, 4.318], [5.77, 1.11, 4.318], [1.923, 5.552, 5.104], [3.846, 2.221, 5.104], [-1.923, 5.552, 5.104], [0.0, 2.221, 5.104], [1.942, 5.615, 7.412], [3.802, 2.322, 7.442], [-1.908, 5.474, 7.494], [0.095, 2.17, 7.483], [3.771, 0.097, 8.182], [-1.863, 3.192, 8.302], [1.907, 3.441, 8.346], [0.081, -0.061, 8.429], [1.835, 5.932, 10.1], [5.993, 2.083, 10.444], [3.07, 0.311, 10.477], [1.214, 2.584, 10.829], [5.044, 4.918, 10.72], [2.719, 4.435, 12.162], [4.068, 2.038, 12.391], [-1.072, 3.144, 12.546], [1.849, 0.368, 12.675], [0.256, 5.498, 12.679], [6.825, 0.429, 12.693], [1.325, 2.742, 13.868], [4.864, 4.741, 13.864], [3.462, 3.083, 15.577], [-0.359, 4.41, 15.325], [0.413, 0.399, 15.255], [5.932, 2.013, 15.249], [2.099, 5.48, 15.46], [3.168, 0.402, 15.306], [5.144, 4.926, 16.884], [1.013, 2.515, 16.877], [1.938, 0.414, 18.518], [2.739, 4.34, 18.007], [-1.055, 3.086, 18.551], [6.869, 0.37, 18.667], [4.184, 1.937, 18.032], [0.297, 5.493, 18.14]]}}], "notes_on_the_results": {"notes": ["in its cell the two crystals have mixed, so the interface isn't abrupt: the barrier there is that of the mixed layer found, and not of the contact's own crystal and face, and the interface energy includes the heat of that reaction, as far as this thin cell and short search let it go", "the search could add or remove atoms at the chemical potentials given, as if from a reservoir, and the interface energy includes what that gained; had the two crystals been their only source, with pure elements left over, the same cells would give 0.32 J/m², or less if those elements reacted in turn"]}, "run_times": ["structure search with the learned potential PET-MAD (89 atoms): 590 s on 16 vCPUs (AMD EPYC).", "r²SCAN relaxation in our DFT code (89 atoms): 73 s on 16 vCPUs (AMD EPYC).", "r²SCAN single point in our DFT code (89 atoms): 363 s on 16 vCPUs (AMD EPYC)."]}